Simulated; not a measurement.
{"formula": "Lu2ZrO5", "space_group": "Cmcm", "property": "infrared spectrum", "method": {"name": "r²SCAN, from the harmonic vibrations at Γ and the Born charges", "program": "dft", "known_error": "In our tests of r²SCAN on 200 measured infrared and Raman lines of 41 crystals, half of the frequencies were within 1.6% and nine in ten within 7%, soft ones worst, but no intensity was compared with a measurement."}, "notes": ["By symmetry, the optical modes are 8Ag + 5B1g + 3B2g + 8B3g, seen in Raman spectra alone; 7B1u + 7B2u + 4B3u, seen in infrared spectra alone; and 3Au, seen in neither.", "Only a few kinds of bond are examined in naming a mode's motion, so it may also stretch others.", "The lines are at their harmonic, transverse frequencies. Stability away from Γ wasn't calculated. Intensities are areas, averaged over directions and for a mole of the formula as it's written. A relative one has the largest as 100, and is null where symmetry forbids the line. Brackets give the direction of the field that is absorbed. Only the main shares of the kinetic energy are given.", "The remaining notes are on the crystal's structure and ground state.", "The gap in r²SCAN is typically 20 to 30% too narrow, by our tests."], "structure": {"cell": {"a": 4.059, "b": 10.937, "c": 10.772}, "sites": [["Lu", "8f", 0, 0.1397, 0.0641], ["Zr", "4c", 0, 0.8201, 0.25], ["O", "4c", 0, 0.2556, 0.25], ["O", "8f", 0, 0.0481, 0.6182], ["O", "8f", 0, 0.2948, 0.5828]], "relaxed_in": "r²SCAN", "starting_structure": "a calculated one, made by putting other elements into a structure from the Materials Project or the Crystallography Open Database and relaxing it with the learned potential PET-OMat"}, "values": {"infrared_active_lines": 18, "strongest_line_cm-1": 407, "its_intensity_km_per_mol": 2135, "total_intensity_km_per_mol": 7404, "highest_polar_longitudinal_frequency_cm-1": 775, "lines": [{"frequency_cm-1": 83, "symmetry": "Au", "relative_intensity": null, "raman_active": false, "kinetic_energy": "Lu 90%"}, {"frequency_cm-1": 86, "symmetry": "B1u (∥ c)", "relative_intensity": 0, "raman_active": false, "kinetic_energy": "Lu 89%"}, {"frequency_cm-1": 91, "symmetry": "B1g", "relative_intensity": null, "raman_active": true, "kinetic_energy": "Lu 48%, Zr 41%"}, {"frequency_cm-1": 109, "symmetry": "B2g", "relative_intensity": null, "raman_active": true, "kinetic_energy": "O 53%, Lu 47%"}, {"frequency_cm-1": 112, "symmetry": "Ag", "relative_intensity": null, "raman_active": true, "kinetic_energy": "Lu 48%, Zr 42%"}, {"frequency_cm-1": 115, "symmetry": "B3g", "relative_intensity": null, "raman_active": true, "kinetic_energy": "Lu 95%"}, {"frequency_cm-1": 134, "symmetry": "B1g", "relative_intensity": null, "raman_active": true, "kinetic_energy": "Lu 42%, O 29%, Zr 29%"}, {"frequency_cm-1": 136, "symmetry": "B2g", "relative_intensity": null, "raman_active": true, "kinetic_energy": "Lu 51%, O 49%"}, {"frequency_cm-1": 137, "symmetry": "B2u (∥ b)", "relative_intensity": 0, "raman_active": false, "kinetic_energy": "Lu 92%"}, {"frequency_cm-1": 139, "symmetry": "Ag", "relative_intensity": null, "raman_active": true, "kinetic_energy": "Lu 98%"}, {"frequency_cm-1": 143, "symmetry": "B3u (∥ a)", "relative_intensity": 1, "raman_active": false, "kinetic_energy": "Zr 72%, Lu 24%"}, {"frequency_cm-1": 181, "symmetry": "B3g", "relative_intensity": null, "raman_active": true, "kinetic_energy": "Lu 92%"}, {"frequency_cm-1": 186, "symmetry": "Au", "relative_intensity": null, "raman_active": false, "kinetic_energy": "O 95%"}, {"frequency_cm-1": 190, "symmetry": "B1g", "relative_intensity": null, "raman_active": true, "kinetic_energy": "O 68%, Zr 27%"}, {"frequency_cm-1": 206, "symmetry": "B2u (∥ b)", "relative_intensity": 1, "raman_active": false, "kinetic_energy": "Zr 56%, Lu 26%, O 18%"}, {"frequency_cm-1": 218, "symmetry": "B3g", "relative_intensity": null, "raman_active": true, "kinetic_energy": "Zr 69%, O 23%"}, {"frequency_cm-1": 223, "symmetry": "B3u (∥ a)", "relative_intensity": 5, "raman_active": false, "kinetic_energy": "O 92%"}, {"frequency_cm-1": 235, "symmetry": "B1u (∥ c)", "relative_intensity": 21, "raman_active": false, "kinetic_energy": "O 38%, Lu 31%, Zr 30%", "motion": "stretches Lu–O"}, {"frequency_cm-1": 241, "symmetry": "Ag", "relative_intensity": null, "raman_active": true, "kinetic_energy": "Lu 48%, Zr 31%, O 22%"}, {"frequency_cm-1": 270, "symmetry": "B1u (∥ c)", "relative_intensity": 15, "raman_active": false, "kinetic_energy": "O 76%, Zr 18%", "motion": "stretches Lu–O"}, {"frequency_cm-1": 301, "symmetry": "B2u (∥ b)", "relative_intensity": 7, "raman_active": false, "kinetic_energy": "O 93%", "motion": "stretches Lu–O"}, {"frequency_cm-1": 330, "symmetry": "B1u (∥ c)", "relative_intensity": 67, "raman_active": false, "kinetic_energy": "O 65%, Zr 31%", "motion": "stretches Lu–O and Zr–O"}, {"frequency_cm-1": 342, "symmetry": "Ag", "relative_intensity": null, "raman_active": true, "kinetic_energy": "O 82%"}, {"frequency_cm-1": 356, "symmetry": "B3g", "relative_intensity": null, "raman_active": true, "kinetic_energy": "O 95%", "motion": "stretches Lu–O"}, {"frequency_cm-1": 378, "symmetry": "B2u (∥ b)", "relative_intensity": 24, "raman_active": false, "kinetic_energy": "O 81%, Zr 18%"}, {"frequency_cm-1": 394, "symmetry": "B3g", "relative_intensity": null, "raman_active": true, "kinetic_energy": "O 98%", "motion": "stretches Lu–O"}, {"frequency_cm-1": 395, "symmetry": "Ag", "relative_intensity": null, "raman_active": true, "kinetic_energy": "O 88%", "motion": "stretches Zr–O and Lu–O"}, {"frequency_cm-1": 407, "symmetry": "B3u (∥ a)", "relative_intensity": 100, "raman_active": false, "kinetic_energy": "O 90%", "motion": "stretches Zr–O and Lu–O"}, {"frequency_cm-1": 426, "symmetry": "Ag", "relative_intensity": null, "raman_active": true, "kinetic_energy": "O 100%"}, {"frequency_cm-1": 428, "symmetry": "B2u (∥ b)", "relative_intensity": 54, "raman_active": false, "kinetic_energy": "O 91%", "motion": "stretches Zr–O"}, {"frequency_cm-1": 429, "symmetry": "B1g", "relative_intensity": null, "raman_active": true, "kinetic_energy": "O 94%", "motion": "stretches Zr–O"}, {"frequency_cm-1": 430, "symmetry": "B1u (∥ c)", "relative_intensity": 7, "raman_active": false, "kinetic_energy": "O 99%", "motion": "stretches Lu–O"}, {"frequency_cm-1": 461, "symmetry": "B3g", "relative_intensity": null, "raman_active": true, "kinetic_energy": "O 97%", "motion": "stretches Zr–O"}, {"frequency_cm-1": 473, "symmetry": "B1u (∥ c)", "relative_intensity": 0, "raman_active": false, "kinetic_energy": "O 98%", "motion": "stretches Zr–O and Lu–O"}, {"frequency_cm-1": 479, "symmetry": "B3g", "relative_intensity": null, "raman_active": true, "kinetic_energy": "O 91%", "motion": "stretches Lu–O"}, {"frequency_cm-1": 483, "symmetry": "Ag", "relative_intensity": null, "raman_active": true, "kinetic_energy": "O 99%", "motion": "stretches Lu–O"}, {"frequency_cm-1": 500, "symmetry": "Au", "relative_intensity": null, "raman_active": false, "kinetic_energy": "O 95%", "motion": "stretches Lu–O"}, {"frequency_cm-1": 547, "symmetry": "B2u (∥ b)", "relative_intensity": 0, "raman_active": false, "kinetic_energy": "O 96%", "motion": "stretches Lu–O"}, {"frequency_cm-1": 548, "symmetry": "B3u (∥ a)", "relative_intensity": 3, "raman_active": false, "kinetic_energy": "O 98%", "motion": "stretches Lu–O and Zr–O"}, {"frequency_cm-1": 552, "symmetry": "B2g", "relative_intensity": null, "raman_active": true, "kinetic_energy": "O 98%", "motion": "stretches Lu–O"}, {"frequency_cm-1": 581, "symmetry": "B1g", "relative_intensity": null, "raman_active": true, "kinetic_energy": "O 99%", "motion": "stretches Lu–O"}, {"frequency_cm-1": 598, "symmetry": "B1u (∥ c)", "relative_intensity": 16, "raman_active": false, "kinetic_energy": "O 98%", "motion": "stretches Lu–O and Zr–O"}, {"frequency_cm-1": 699, "symmetry": "B2u (∥ b)", "relative_intensity": 24, "raman_active": false, "kinetic_energy": "O 98%", "motion": "stretches Zr–O and Lu–O"}, {"frequency_cm-1": 714, "symmetry": "B3g", "relative_intensity": null, "raman_active": true, "kinetic_energy": "O 90%", "motion": "stretches Zr–O and Lu–O"}, {"frequency_cm-1": 721, "symmetry": "Ag", "relative_intensity": null, "raman_active": true, "kinetic_energy": "O 98%", "motion": "stretches Zr–O and Lu–O"}]}, "ground_state": {"method": "r²SCAN", "program": "dft", "energy_above_hull_meV_per_atom": 37, "magnetic_order": "none"}, "notes_on_the_results": {"notes": ["The Born charges, as means over directions and each element's atoms, are 3.55 for Lu, 5.02 for Zr and −2.42 for O. A line's dipole needn't follow from the mean Born charges, since their principal values run from −4.01 to −0.95 for O."]}, "run_times": {"this_property": ["r²SCAN DFPT Γ-point phonons, permittivity and Born charges with their ground state (16 atoms, 48 k-points, further k-points of its own for the field's response): 3.4 min on 4 vCPUs (Intel Xeon Platinum 8488C)."]}}